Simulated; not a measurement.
{"formula": "Ra2CuO2Cl", "space_group": "R-3m", "property": "refractive index and optical absorption", "method": {"name": "r²SCAN+rVV10 by independent particles, moved to HSE06's gap, without excitons, local fields, phonons or spin–orbit coupling", "program": "dft", "known_error": "In our tests on 54 crystals with direct gaps over 1.2 eV, it missed the refractive index measured below the gap by 3% on average, while Abbe numbers were about a quarter too high, and absorption near the edge was often only half the measured."}, "notes": ["The onsets share the error of HSE06's gap. In our tests on 80 compounds of Cu or Ag, HSE06 missed the measured gap by 0.35 eV on average, and was usually too narrow.", "Coordinates of k are in the reciprocal axes of the conventional cell.", "The remaining notes are on the crystal's structure and ground state.", "Nearly all the compounds of Ra from which the hull is built are copies of like elements' compounds, so a missing competing phase is likelier than usual.", "r²SCAN+rVV10 puts Cu's and Ag's filled d levels too high, so such a compound's gap is typically 0.8 to 1.5 eV too narrow, and can close."], "structure": {"cell": {"a": 4.407, "c": 28.557}, "sites": [["Ra", "6c", 0, 0, 0.2458], ["Cu", "3a", 0, 0, 0], ["O", "6c", 0, 0, 0.0625], ["Cl", "3b", 0, 0, 0.5]], "relaxed_in": "r²SCAN+rVV10", "starting_structure": "a calculated one, made by putting other elements into a structure from the Materials Project or the Crystallography Open Database, with its cell estimated from like compounds, by learned potentials and a fit to DFT's volumes"}, "values": {"refractive_index_at_long_wavelengths": 1.84, "electronic_permittivity": 3.37, "refractive_index_at_589_nm": 1.88, "refractive_index_at_589_nm_by_polarisation": {"across c": 1.91, "along c": 1.84}, "birefringence_at_long_wavelengths": 0.057, "birefringence_at_589_nm": 0.072, "abbe_number": 23, "onset_of_direct_absorption_at_1_per_μm_eV": 3.84, "onset_above_band_gap_eV": 0.3, "onset_of_direct_absorption_at_10_per_μm_eV": 4.68, "direct_absorption_at_589_nm_per_μm": 0, "efficiency_of_an_ideal_solar_cell_0.5_μm_thick_by_direct_absorption_percent": 0.2}, "ground_state": {"method": "r²SCAN+rVV10", "program": "dft", "energy_above_hull_meV_per_atom": 0, "magnetic_order": "none"}, "notes_on_the_results": {"notes": ["Every transition is moved up by 1.31 eV, which makes the least direct gap 3.75 eV, as in HSE06. The band gap in HSE06 is 3.55 eV, and without phonons nothing is absorbed between the two.", "The transition across r²SCAN+rVV10's least direct gap, at the zone-boundary point k = (0.5, 0, 0.5), is weak: its Kane energy 2|p|²/m is 0.03 eV, as a mean over polarisations (0.04 across c and 0.00 along c). The first transition at that point whose mean Kane energy is 1 eV or more lies 0.90 eV higher.", "Some polarisation reaches 1 per μm at 3.81 eV, and at 3.94 eV all of them do, a spread of 0.13 eV. By axis, it is first reached at 3.81 eV across c and 3.94 eV along c.", "Up to 11 eV, the mean ε₂, smoothed by 0.1 eV, has 7 peaks, of which the lowest in energy and the most prominent are 0.87 at 4.2 eV, 3.8 at 5.0 eV, 2.5 at 6.8 eV and 4.1 at 8.9 eV."]}, "run_times": {"this_property": ["HSE06 single point with band energies (6 atoms, 50 k-points, bands at 3 k-points): 7 s on 16 vCPUs (AMD EPYC).", "r²SCAN+rVV10 single point with independent-particle optics, 2 runs (6 atoms, 100 k-points): 23 s (1 k-point for the optics, 22 empty bands) and 1.7 min (40 empty bands, k·p interpolation between the k-points) on 4 vCPUs (Intel Xeon).", "Together these used 10 vCPU-minutes."]}}